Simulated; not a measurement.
{"formula": "Ce5Rh4", "space_group": "Pnma", "property": "magnetic ordering temperature, exchange couplings and magnons", "method": {"name": "r²SCAN linear response, with a classical Monte Carlo", "program": "The DFT code and UppASD 6.0.2"}, "notes": ["The spins are turned slightly, with all the electrons free to relax, and the energy is mapped on E = −Σ J e·e over pairs of unit vectors, so a positive J favours parallel spins.", "The response is on a k-mesh of 128 points, with 372 empty bands and a smearing of 0.1 eV.", "The Curie–Weiss temperature is much rougher than an ordering temperature, and can have the wrong sign where couplings compete.", "An element's sites are numbered as they come in the structure.", "The remaining notes are on the crystal's structure and ground state.", "r²SCAN leaves the 4f electron of trivalent Ce at the Fermi level, which can make an insulator a metal. A partly filled 4f shell has several states in r²SCAN, and a calculation can end in one that is up to 0.1 eV per atom above the lowest.", "r²SCAN can give a metal moments that are too large, or that the real one lacks, and can choose the wrong order."], "caution": "Some of these results are doubtful; see the notes after them.", "values": {"curie_temperature_K": null}, "structure": {"cell": {"a": 7.428, "b": 14.87, "c": 7.521}, "sites": [["Ce", "4c", 0.181, 0.25, 0.0281], ["Ce", "8d", 0.0141, 0.592, 0.6781], ["Ce", "8d", 0.1636, 0.6208, 0.1646], ["Rh", "4c", 0.0269, 0.25, 0.6294], ["Rh", "4c", 0.2958, 0.25, 0.3651], ["Rh", "8d", 0.1883, 0.0355, 0.9572]], "relaxed_in": "r²SCAN", "starting_structure": "a measured one from the Crystallography Open Database"}, "ground_state": {"method": "r²SCAN", "program": "dft", "energy_above_hull_meV_per_atom": 11, "magnetic_order": "ferromagnetic", "kind_of_order_is_decided_in_this_method": false}, "notes_on_the_results": {"notes": ["Because of the f moments of Ce, none of the figures below is given as a value.", "In this calculation it is a metal. Its spins are Ce1 0.91, Ce2 1.07 and Ce3 0.67 μB, as the DFT code shares out the whole cell's spin among its atoms, which gives them much of what they induce around them. Spin–orbit coupling is left out, and the functional describes the f moments of Ce badly, so what follows may be far from the truth.", "The chief couplings in meV, each with the first atom's number of such neighbours: Ce1–Ce2 +5.64 (2 at 3.45 Å), +2.57 (2 at 3.54 Å); Ce1–Ce3 +0.83 (2 at 3.51 Å), +2.42 (2 at 3.54 Å); Ce2–Ce3 +2.09 (1 at 3.63 Å), +1.98 (1 at 3.69 Å), +2.07 (1 at 4.04 Å). They are chosen by strength, number and nearness, and the strongest left out is Ce3–Ce3 +2.64 (1 at 3.84 Å).", "All of one atom's couplings add up to: Ce1 +25.3, Ce2 +24.3, Ce3 +27.9 meV. The model fades them out between 7 and 14 Å, and each sum is of the faded ones, though the chief couplings are given whole. Couplings that aren't listed change these sums markedly.", "In the model this order is stable against every small turn, so no spiral, canting or other order lies lower.", "In a classical Monte Carlo (UppASD) it orders at 78 K, against 101 K in mean field. Moments this small change their size as they turn, which the model leaves out, so the temperatures may be wrong by a factor of two or more. The Curie–Weiss temperature is +94 K.", "Magnons, by UppASD's linear spin-wave theory without anisotropy: their band is 112 meV wide, and the stiffness D of ħω = Dq² is 150 meV Å², the geometric mean of three principal values that run from 110 to 190. That is an exchange stiffness A of 1.3 pJ/m. The higher magnons would be broadened by the electrons' spin flips. The model holds these small moments at a fixed size, so its magnons may be far off.", "The remaining notes are on the crystal's structure and ground state.", "The magnetic order is undecided, since the lowest states are too close to rank with confidence."]}, "run_times": {"this_property": ["r²SCAN single point, with its SCF unconverged (36 atoms, 48 k-points, spin-polarised, light settings): 50 min on 16 vCPUs (Intel Xeon).", "r²SCAN single point (36 atoms, 18 k-points, spin-polarised, light settings): 40 s on 16 vCPUs (Intel Xeon).", "r²SCAN single point with exchange couplings (36 atoms, 128 k-points, spin-polarised): 9.5 h on 32 vCPUs (Intel Xeon).", "UppASD, classical Heisenberg Monte Carlo temperature scan with the model's ground state and spin waves (20 spins and 2,692 couplings per cell, supercells of some thousands of spins): 45 s on 16 vCPUs (Intel Xeon).", "Together these used 317 vCPU-hours."]}}